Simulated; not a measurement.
{"formula": "La6OsO12", "space_group": "R-3", "property": "magnetic ground state among collinear orders", "method": {"name": "r²SCAN", "program": "dft", "known_error": "On insulators without a U in our tests, it told rightly whether a magnet has a net moment or is an antiferromagnet in 124 of 135, missed measured ordered moments by 0.4 μB on average, and gave an order to 9 of 22 that really have none. Its competing phases and elements may have used any of our builds. Put on one zero, their energies agreed within 0.13 meV per atom in nine of ten, but about one magnetic run in fifty ended in another state."}, "notes": ["The moments are spins alone, and a site's is that within a sphere whose radius is about 0.4 of its atom's shortest bond. That holds only a third to three quarters of a 4d or 5d ion's spin.", "A label such as O2 counts that element's sites, in the structure's order.", "The values with spin–orbit coupling rest on a further run, with no atom moved and the spins started along c. All the others leave it out.", "The magnetic orders were compared without spin–orbit coupling, which is strong on Os, and can change which is lowest."], "caution": "Some of these results are doubtful; see the notes after them.", "structure": {"cell": {"a": 10.306, "c": 9.927}, "sites": [["La", "18f", 0.0478, 0.2557, 0.649], ["Os", "3a", 0, 0, 0], ["O", "18f", 0.0374, 0.2279, 0.4048], ["O", "18f", 0.0411, 0.1761, 0.8944]], "relaxed_in": "r²SCAN", "starting_structure": "a calculated one from the Open Quantum Materials Database"}, "values": {"magnetic_order": "ferromagnetic", "kind_of_order_is_decided_in_this_method": false, "net_moment_μB_per_formula_unit": 2.0, "magnetisation_T": 0.077, "site_moments_μB": {"Os": 0.9, "O2": [0.11, 0.06]}, "with_spin_orbit": {"sizes_of_spin_moments_μB": {"Os": 0.85}, "net_spin_moment_μB_per_formula_unit": 1.9}, "without_it_on_the_same_k_points": {"sizes_of_spin_moments_μB": {"Os": 0.9}, "net_spin_moment_μB_per_formula_unit": 2.0}, "list_of_orders_from_another_structure_or_filling": [{"order": "parallel spins", "energy_meV_per_magnetic_atom": 0}, {"order": "spins opposed in none of the Os–Os pairs at 6.79 Å and all at 6.84 Å", "energy_meV_per_magnetic_atom": 0.1}, {"order": "spins opposed in half of the Os–Os pairs at 6.79 Å and none at 6.84 Å", "energy_meV_per_magnetic_atom": 0.8}, {"order": "spins opposed in all of the Os–Os pairs at 6.79 Å and all at 6.84 Å", "energy_meV_per_magnetic_atom": 2.0}]}, "ground_state": {"method": "r²SCAN", "program": "dft", "energy_above_hull_meV_per_atom": 3}, "notes_on_the_results": {"notes": ["By their coarse meshes of k-points, the list's energies can be several meV off.", "The runs in the list of orders had another structure, spin state or filling of the orbitals than the ground state, so their energies don't measure the coupling of its spins.", "The magnetic order is undecided, since the lowest states are too close to rank with confidence. One of them has opposed spins and no net moment, and the values are for another.", "This is the lowest state found from 12 collinear starts. The list's distances and energies, per Os, are from rougher runs with fewer k-points, on one structure close to the final one. With the two compared states relaxed and with the full k-points, the best other state lies within 0.1 meV per Os of it. In the rougher runs, an opposed order at +0.1 meV per Os has a gap in r²SCAN that is 0.07 eV wider than parallel spins'.", "Parallel spins gain 83 meV per Os on leaving the crystal's symmetry, under which the electrons share a degenerate level's orbitals equally. That comes from filling some of those orbitals rather than others, together with the distortion, and mostly from the filling if the atoms hardly move.", "A distortion to a lower symmetry strains the crystal by up to 0.5% and shifts atoms by up to 0.05 Å, which is averaged out in the structure that is given. Before that averaging, Os has 6 O (2 at 1.92, 2 at 1.93 and 2 at 2.00 Å).", "Without a U, the gap in r²SCAN of a compound with moments on an open d shell can be several times too narrow."]}}